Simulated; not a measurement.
{"material": "amorphous Ti₀.₉Y₀.₁O₁.₉₅ on Si", "family": "amorphous insulators on silicon, germanium and other cubic channels", "design": {"channel": "Si", "host": "Ti", "guest": "Y", "share": 0.1, "nitrogen": 0}, "what": "one periodic stack of amorphous Ti₀.₉Y₀.₁O₁.₉₅ and Si(001), with two interfaces", "formula": "Ti35Y4O92Si88", "method": "A stack is periodic, with two abrupt interfaces on Si(001), and has no native oxide, interlayer, hydrogen or fixed charge. The insulator has just enough extra anions to take the electrons of the faces' cut bonds. The insulator was melted and quenched between the faces by the learned potential PET-MAD, with every mass set to 25 u, under restraints that keep the channel whole, its back bonds free of anions, the anions apart and the film unpolarised. Then r²SCAN relaxed it for up to about eight steps at one k-point, with the channel's inner planes held, and lined up the two sides by the potentials at their atoms. The insulator's edges are medians over 6 cells of the glass alone, which PET-MAD quenched and r²SCAN relaxed. They are from PBE0 with 1/ε∞ of exact exchange, in one snapshot of PET-MAD's zero-point and 300 K vibrations. The channel's edges are HSE06's at r²SCAN's lattice, with the valence edge raised as spin–orbit coupling raises r²SCAN's. The code is our DFT code, but for the channel's lattice and spin–orbit shift and the glass's ε∞, which are VASP's.", "check_against_measurements": {"summary": "This method failed its check, against internal photoemission from one group on 12 channels and photoemission from seven groups on silicon. Between channels, a change in the insulator's conduction edge over the channel's valence edge was 0.68 eV off (root mean square), where 0.5 was allowed and predicting no change gives 0.70. A change of insulator was 0.69 eV off for electrons, against 0.64, and 0.87 for holes, against 0.92. Without silica, both were about twice as far off as predicting no change. Against internal photoemission, the conduction edges of insulators other than silica lay 0.5 eV too low on silicon, on average, and 0.5 eV too high on germanium. Barriers for holes were 0.7 eV too high on average, and Al₂O₃'s and HfO₂'s on silicon 0.9 to 2.3 eV too high. Nine of the alloy channels weren't compared, SiGe among them. The channel's gap, which the barrier for electrons subtracts, is unchecked, as are the density, the permittivity and the bonds.", "properties": {}}, "caveats": ["The potential feels no long-range field, and it sets where the ions near the interface end up, and so the interface's dipole. Melting eight pairs again in r²SCAN moved their mean barriers by up to 0.7 eV, and the standard errors leave that out.", "A stack has a gap if r²SCAN gives it over 0.3 eV at its one k-point. The others are averaged in, and the mean is unsound if they are the majority.", "By our own rule, a cell is partly crystallised if its cations' strongest Bragg peak is over half a perfect crystal's. Glassy ones have 0.15 to 0.4 of it, and some lie between.", "The hybrid's gaps of these glasses can miss those of real films by about 2 eV either way. Silica's is 9.9 eV against a measured 8.9 (Afanas'ev and Stesmans, 2000)."], "against_photoemission": "This very pair wasn't compared. In the check's TiO₂ on Si, the barrier for holes is 1.13 eV above one group's measured value. This design may miss by another amount.", "this_stack": {"electron_barrier_ev": 0.423, "hole_barrier_ev": 3.12, "r2scan_gap_at_one_k_point_ev": 0.675}, "mean_of_all_stacks": {"electron_barrier_ev": 0.169, "hole_barrier_ev": 3.373, "percent_with_a_gap": 70.0}, "partly_crystallised": false, "strongest_bragg_peak_of_the_cations": 0.292, "mean_atom_of_the_channel_faces": {"bonds_to_insulator_anions": 2.0, "bonds_to_insulator_cations": 0.0, "bonds_along_the_face": 0.0, "share_with_under_four_bonds": 0.0}, "largest_force_left_ev_angstrom": 0.086, "quench_ps": 14.1, "structure_from_learned_potential": {"lattice_angstrom": [[10.88, 0.0, 0.0], [0.0, 10.88, 0.0], [0.0, 0.0, 30.964]], "sites_fractional": [["Si", 0.9762, 0.9816, 0.4403], ["Si", 0.2729, 0.2796, 0.4353], ["Si", 0.0257, 0.5274, 0.4368], ["Si", 0.231, 0.7332, 0.4416], ["Si", 0.5219, 0.0217, 0.4389], ["Si", 0.7225, 0.2309, 0.4383], ["Si", 0.4828, 0.4815, 0.4431], ["Si", 0.7694, 0.775, 0.4422], ["Si", 0.1282, 0.383, 0.3929], ["Si", 0.3773, 0.1274, 0.3955], ["Si", 0.1248, 0.8772, 0.3975], ["Si", 0.3792, 0.629, 0.3987], ["Si", 0.6222, 0.3784, 0.396], ["Si", 0.8733, 0.1271, 0.3966], ["Si", 0.6285, 0.8781, 0.3961], ["Si", 0.8746, 0.6313, 0.3968], ["Si", 0.0005, 0.2515, 0.3524], ["Si", 0.2502, 0.001, 0.3528], ["Si", 0.0009, 0.7527, 0.3518], ["Si", 0.2564, 0.5065, 0.3511], ["Si", 0.5006, 0.252, 0.351], ["Si", 0.7517, 0.0016, 0.3512], ["Si", 0.5021, 0.7517, 0.3531], ["Si", 0.7513, 0.5023, 0.3529], ["Si", 0.125, 0.125, 0.3074], ["Si", 0.375, 0.375, 0.3074], ["Si", 0.125, 0.625, 0.3074], ["Si", 0.375, 0.875, 0.3074], ["Si", 0.625, 0.125, 0.3074], ["Si", 0.875, 0.375, 0.3074], ["Si", 0.625, 0.625, 0.3074], ["Si", 0.875, 0.875, 0.3074], ["Si", 0.0, 0.0, 0.2635], ["Si", 0.25, 0.25, 0.2635], ["Si", 0.0, 0.5, 0.2635], ["Si", 0.25, 0.75, 0.2635], ["Si", 0.5, 0.0, 0.2635], ["Si", 0.75, 0.25, 0.2635], ["Si", 0.5, 0.5, 0.2635], ["Si", 0.75, 0.75, 0.2635], ["Si", 0.125, 0.375, 0.2196], ["Si", 0.375, 0.125, 0.2196], ["Si", 0.125, 0.875, 0.2196], ["Si", 0.375, 0.625, 0.2196], ["Si", 0.625, 0.375, 0.2196], ["Si", 0.875, 0.125, 0.2196], ["Si", 0.625, 0.875, 0.2196], ["Si", 0.875, 0.625, 0.2196], ["Si", 0.0, 0.25, 0.1757], ["Si", 0.25, 0.0, 0.1757], ["Si", 0.0, 0.75, 0.1757], ["Si", 0.25, 0.5, 0.1757], ["Si", 0.5, 0.25, 0.1757], ["Si", 0.75, 0.0, 0.1757], ["Si", 0.5, 0.75, 0.1757], ["Si", 0.75, 0.5, 0.1757], ["Si", 0.125, 0.125, 0.1318], ["Si", 0.375, 0.375, 0.1318], ["Si", 0.125, 0.625, 0.1318], ["Si", 0.375, 0.875, 0.1318], ["Si", 0.625, 0.125, 0.1318], ["Si", 0.875, 0.375, 0.1318], ["Si", 0.625, 0.625, 0.1318], ["Si", 0.875, 0.875, 0.1318], ["Si", 0.001, 0.9989, 0.0893], ["Si", 0.2455, 0.2534, 0.0881], ["Si", 0.0004, 0.4982, 0.0866], ["Si", 0.2536, 0.7474, 0.0871], ["Si", 0.5019, 0.9978, 0.0864], ["Si", 0.7503, 0.2492, 0.0863], ["Si", 0.5038, 0.4963, 0.0877], ["Si", 0.7476, 0.7524, 0.0877], ["Si", 0.1233, 0.3751, 0.0406], ["Si", 0.3692, 0.124, 0.0465], ["Si", 0.1247, 0.8737, 0.0458], ["Si", 0.3819, 0.622, 0.0435], ["Si", 0.6246, 0.3709, 0.041], ["Si", 0.8791, 0.1215, 0.0445], ["Si", 0.6281, 0.8758, 0.0401], ["Si", 0.8702, 0.6225, 0.0451], ["Si", 0.0198, 0.2219, 0.9987], ["Si", 0.2277, 0.0184, 0.0026], ["Si", 0.9805, 0.7656, 0.0043], ["Si", 0.275, 0.4809, 0.9995], ["Si", 0.4701, 0.263, 0.0019], ["Si", 0.7823, 0.9787, 0.9983], ["Si", 0.5274, 0.7227, 0.9985], ["Si", 0.7332, 0.5173, 0.9985], ["O", 0.8336, 0.2324, 0.8789], ["O", 0.3419, 0.3331, 0.8771], ["Ti", 0.1309, 0.6331, 0.92], ["O", 0.8409, 0.4701, 0.8653], ["Ti", 0.3813, 0.8729, 0.5231], ["Ti", 0.3147, 0.4323, 0.8314], ["O", 0.8899, 0.0371, 0.7898], ["O", 0.501, 0.1962, 0.9566], ["O", 0.125, 0.1456, 0.579], ["O", 0.7907, 0.1732, 0.7042], ["Ti", 0.4975, 0.1322, 0.7515], ["Ti", 0.0018, 0.513, 0.8445], ["O", 0.3376, 0.5111, 0.5637], ["Ti", 0.3601, 0.8592, 0.9207], ["Y", 0.6426, 0.5258, 0.8625], ["O", 0.9568, 0.9625, 0.8856], ["Ti", 0.9787, 0.2477, 0.5945], ["O", 0.8805, 0.8677, 0.9879], ["O", 0.0039, 0.6857, 0.8748], ["Ti", 0.4361, 0.3994, 0.6817], ["O", 0.0431, 0.3791, 0.8146], ["O", 0.9669, 0.4666, 0.4791], ["Ti", 0.753, 0.9438, 0.7975], ["O", 0.7586, 0.0411, 0.9513], ["O", 0.3728, 0.3718, 0.9875], ["O", 0.9498, 0.5717, 0.7905], ["O", 0.9541, 0.8357, 0.6219], ["O", 0.6234, 0.1259, 0.4532], ["O", 0.0013, 0.2714, 0.5315], ["Ti", 0.648, 0.6775, 0.5395], ["Ti", 0.1231, 0.1433, 0.5165], ["O", 0.1034, 0.8215, 0.8089], ["O", 0.9329, 0.6809, 0.6888], ["O", 0.6478, 0.6143, 0.7885], ["O", 0.494, 0.7673, 0.7334], ["O", 0.2347, 0.5437, 0.9545], ["O", 0.9243, 0.1123, 0.6232], ["Y", 0.8229, 0.6795, 0.7501], ["Ti", 0.2387, 0.0152, 0.5898], ["O", 0.5195, 0.8735, 0.6461], ["O", 0.8477, 0.269, 0.7825], ["O", 0.2818, 0.3531, 0.6924], ["Ti", 0.223, 0.7022, 0.8059], ["O", 0.8382, 0.8031, 0.8168], ["Ti", 0.2246, 0.2606, 0.7369], ["O", 0.7508, 0.9038, 0.6556], ["O", 0.3074, 0.7663, 0.6758], ["O", 0.5702, 0.4153, 0.9125], ["O", 0.1916, 0.5612, 0.8419], ["O", 0.536, 0.0064, 0.568], ["O", 0.3628, 0.087, 0.6198], ["O", 0.4669, 0.7764, 0.9548], ["O", 0.2585, 0.0266, 0.5291], ["O", 0.3003, 0.8532, 0.5803], ["O", 0.7389, 0.8726, 0.7436], ["Y", 0.2987, 0.6625, 0.611], ["Ti", 0.8967, 0.3818, 0.9162], ["Ti", 0.4731, 0.4484, 0.5464], ["O", 0.4472, 0.5223, 0.8251], ["O", 0.2621, 0.64, 0.7536], ["O", 0.1262, 0.1202, 0.9871], ["Ti", 0.9887, 0.9786, 0.6499], ["O", 0.7253, 0.0193, 0.8576], ["Ti", 0.6276, 0.4594, 0.7609], ["O", 0.8039, 0.4642, 0.956], ["O", 0.6497, 0.1134, 0.7879], ["O", 0.3761, 0.3779, 0.4521], ["O", 0.027, 0.0407, 0.485], ["O", 0.5327, 0.0132, 0.7147], ["O", 0.7822, 0.4694, 0.7402], ["Ti", 0.5047, 0.161, 0.595], ["O", 0.0139, 0.3681, 0.6306], ["O", 0.5724, 0.7092, 0.8656], ["Ti", 0.7487, 0.4645, 0.5981], ["O", 0.5275, 0.5145, 0.4923], ["O", 0.0392, 0.4666, 0.9066], ["O", 0.7701, 0.2968, 0.4821], ["O", 0.209, 0.2327, 0.4792], ["Ti", 0.3828, 0.6578, 0.7121], ["O", 0.573, 0.1937, 0.8656], ["Ti", 0.5238, 0.7343, 0.8133], ["O", 0.2918, 0.3346, 0.7824], ["Ti", 0.98, 0.8307, 0.848], ["O", 0.6319, 0.6215, 0.9836], ["O", 0.4964, 0.7481, 0.5379], ["O", 0.404, 0.5518, 0.6586], ["Y", 0.3501, 0.9626, 0.6801], ["O", 0.1307, 0.5931, 0.6362], ["O", 0.159, 0.9785, 0.6431], ["Ti", 0.9518, 0.4082, 0.7631], ["O", 0.2818, 0.785, 0.4875], ["O", 0.8565, 0.5746, 0.622], ["O", 0.6442, 0.3679, 0.8119], ["O", 0.3607, 0.7759, 0.8197], ["O", 0.716, 0.3773, 0.65], ["O", 0.0304, 0.461, 0.7156], ["Ti", 0.8673, 0.3863, 0.5167], ["O", 0.3228, 0.126, 0.7264], ["Ti", 0.9179, 0.1269, 0.74], ["Ti", 0.6342, 0.9258, 0.6087], ["O", 0.466, 0.9558, 0.481], ["O", 0.2858, 0.9566, 0.9599], ["O", 0.8751, 0.8773, 0.4541], ["O", 0.6468, 0.1133, 0.6268], ["O", 0.1282, 0.628, 0.4526], ["O", 0.054, 0.2326, 0.7406], ["O", 0.496, 0.2845, 0.6429], ["O", 0.7061, 0.778, 0.5836], ["O", 0.5913, 0.5309, 0.5808], ["Ti", 0.8317, 0.0675, 0.8986], ["O", 0.42, 0.0898, 0.8027], ["O", 0.4894, 0.5058, 0.7292], ["O", 0.5595, 0.283, 0.7235], ["O", 0.823, 0.3243, 0.5758], ["O", 0.4369, 0.9667, 0.8846], ["O", 0.6956, 0.6968, 0.6873], ["Ti", 0.6262, 0.8437, 0.6988], ["O", 0.2363, 0.7556, 0.9032], ["O", 0.5823, 0.8938, 0.8095], ["O", 0.0434, 0.7014, 0.9627], ["O", 0.9555, 0.2569, 0.9532], ["O", 0.7828, 0.5248, 0.5386], ["O", 0.492, 0.2806, 0.5542], ["Ti", 0.6659, 0.2348, 0.6718], ["Ti", 0.007, 0.524, 0.6598], ["Ti", 0.4848, 0.2833, 0.905], ["O", 0.7112, 0.7274, 0.4873], ["Ti", 0.736, 0.2284, 0.8232], ["O", 0.9781, 0.9991, 0.7077], ["Ti", 0.5269, 0.0378, 0.8424], ["Ti", 0.834, 0.7388, 0.6456]]}, "structure_after_r2scan": {"lattice_angstrom": [[10.88, 0.0, 0.0], [0.0, 10.88, 0.0], [0.0, 0.0, 30.964]], "sites_fractional": [["Si", 0.9747, 0.979, 0.4389], ["Si", 0.2771, 0.2833, 0.4373], ["Si", 0.0258, 0.5277, 0.4368], ["Si", 0.2286, 0.7336, 0.4401], ["Si", 0.5216, 0.0221, 0.4372], ["Si", 0.7222, 0.2277, 0.4356], ["Si", 0.4852, 0.4842, 0.4424], ["Si", 0.7692, 0.7747, 0.4409], ["Si", 0.13, 0.3825, 0.3945], ["Si", 0.3756, 0.1297, 0.3962], ["Si", 0.1236, 0.8769, 0.3966], ["Si", 0.3786, 0.6292, 0.3987], ["Si", 0.6221, 0.3788, 0.3955], ["Si", 0.8742, 0.1255, 0.3956], ["Si", 0.6278, 0.8773, 0.3955], ["Si", 0.8744, 0.63, 0.3968], ["Si", 0.0022, 0.2517, 0.3523], ["Si", 0.25, 0.0019, 0.3525], ["Si", 0.0001, 0.7516, 0.3514], ["Si", 0.2559, 0.5054, 0.3511], ["Si", 0.4996, 0.252, 0.3508], ["Si", 0.7515, 0.0007, 0.3506], ["Si", 0.5016, 0.751, 0.3525], ["Si", 0.7514, 0.5023, 0.3523], ["Si", 0.125, 0.125, 0.3074], ["Si", 0.375, 0.375, 0.3074], ["Si", 0.125, 0.625, 0.3074], ["Si", 0.375, 0.875, 0.3074], ["Si", 0.625, 0.125, 0.3074], ["Si", 0.875, 0.375, 0.3074], ["Si", 0.625, 0.625, 0.3074], ["Si", 0.875, 0.875, 0.3074], ["Si", 0.0, 0.0, 0.2635], ["Si", 0.25, 0.25, 0.2635], ["Si", 0.0, 0.5, 0.2635], ["Si", 0.25, 0.75, 0.2635], ["Si", 0.5, 0.0, 0.2635], ["Si", 0.75, 0.25, 0.2635], ["Si", 0.5, 0.5, 0.2635], ["Si", 0.75, 0.75, 0.2635], ["Si", 0.125, 0.375, 0.2196], ["Si", 0.375, 0.125, 0.2196], ["Si", 0.125, 0.875, 0.2196], ["Si", 0.375, 0.625, 0.2196], ["Si", 0.625, 0.375, 0.2196], ["Si", 0.875, 0.125, 0.2196], ["Si", 0.625, 0.875, 0.2196], ["Si", 0.875, 0.625, 0.2196], ["Si", 0.0, 0.25, 0.1757], ["Si", 0.25, 0.0, 0.1757], ["Si", 0.0, 0.75, 0.1757], ["Si", 0.25, 0.5, 0.1757], ["Si", 0.5, 0.25, 0.1757], ["Si", 0.75, 0.0, 0.1757], ["Si", 0.5, 0.75, 0.1757], ["Si", 0.75, 0.5, 0.1757], ["Si", 0.125, 0.125, 0.1318], ["Si", 0.375, 0.375, 0.1318], ["Si", 0.125, 0.625, 0.1318], ["Si", 0.375, 0.875, 0.1318], ["Si", 0.625, 0.125, 0.1318], ["Si", 0.875, 0.375, 0.1318], ["Si", 0.625, 0.625, 0.1318], ["Si", 0.875, 0.875, 0.1318], ["Si", 0.0008, 0.9981, 0.089], ["Si", 0.2462, 0.2519, 0.0883], ["Si", 0.0006, 0.4976, 0.0869], ["Si", 0.2536, 0.7469, 0.0873], ["Si", 0.502, 0.9971, 0.0865], ["Si", 0.7503, 0.2488, 0.0864], ["Si", 0.5036, 0.4956, 0.0875], ["Si", 0.7478, 0.7518, 0.0876], ["Si", 0.1223, 0.3731, 0.041], ["Si", 0.3685, 0.1213, 0.0462], ["Si", 0.1241, 0.8711, 0.0453], ["Si", 0.3795, 0.6202, 0.0434], ["Si", 0.6238, 0.3686, 0.0406], ["Si", 0.8766, 0.1202, 0.044], ["Si", 0.6265, 0.8744, 0.0398], ["Si", 0.8699, 0.6204, 0.045], ["Si", 0.0193, 0.2198, 0.9994], ["Si", 0.2251, 0.0173, 0.0029], ["Si", 0.9782, 0.764, 0.0045], ["Si", 0.2732, 0.4772, 0.0001], ["Si", 0.4678, 0.2612, 0.0019], ["Si", 0.7812, 0.976, 0.9981], ["Si", 0.526, 0.7194, 0.9993], ["Si", 0.7316, 0.5161, 0.9989], ["O", 0.8237, 0.2183, 0.8773], ["O", 0.3352, 0.3278, 0.8772], ["Ti", 0.1236, 0.6263, 0.9205], ["O", 0.8341, 0.4582, 0.8643], ["Ti", 0.3788, 0.8761, 0.5214], ["Ti", 0.3077, 0.4202, 0.8303], ["O", 0.878, 0.0234, 0.7873], ["O", 0.4967, 0.1911, 0.9565], ["O", 0.1101, 0.1281, 0.5779], ["O", 0.7769, 0.1652, 0.703], ["Ti", 0.4864, 0.1239, 0.7497], ["Ti", 0.993, 0.503, 0.8431], ["O", 0.3261, 0.5024, 0.5585], ["Ti", 0.3528, 0.8516, 0.922], ["Y", 0.6375, 0.5134, 0.8615], ["O", 0.9489, 0.9515, 0.8815], ["Ti", 0.9629, 0.2329, 0.5925], ["O", 0.8807, 0.867, 0.9872], ["O", 0.0006, 0.6769, 0.8716], ["Ti", 0.419, 0.3899, 0.6804], ["O", 0.0343, 0.3699, 0.8122], ["O", 0.9669, 0.4681, 0.4798], ["Ti", 0.7416, 0.9299, 0.7956], ["O", 0.7551, 0.0347, 0.9501], ["O", 0.3722, 0.3705, 0.9864], ["O", 0.9299, 0.5581, 0.7896], ["O", 0.9384, 0.8203, 0.6204], ["O", 0.6233, 0.1249, 0.4524], ["O", 0.9984, 0.2673, 0.5314], ["Ti", 0.634, 0.6621, 0.534], ["Ti", 0.1223, 0.1407, 0.516], ["O", 0.0927, 0.8103, 0.8044], ["O", 0.9134, 0.664, 0.6858], ["O", 0.6315, 0.6078, 0.7863], ["O", 0.467, 0.7746, 0.724], ["O", 0.2262, 0.5376, 0.955], ["O", 0.9084, 0.0953, 0.6206], ["Y", 0.8065, 0.6672, 0.7471], ["Ti", 0.2282, 0.0012, 0.5889], ["O", 0.5045, 0.8601, 0.6422], ["O", 0.8364, 0.2573, 0.7814], ["O", 0.266, 0.3441, 0.6942], ["Ti", 0.2111, 0.6901, 0.8025], ["O", 0.8271, 0.7899, 0.8143], ["Ti", 0.214, 0.2442, 0.7374], ["O", 0.7334, 0.893, 0.6516], ["O", 0.2839, 0.7512, 0.67], ["O", 0.571, 0.4008, 0.9109], ["O", 0.1844, 0.5481, 0.8379], ["O", 0.5191, 0.9939, 0.5654], ["O", 0.3513, 0.0715, 0.6204], ["O", 0.4624, 0.7714, 0.9554], ["O", 0.2608, 0.0267, 0.5295], ["O", 0.2849, 0.8411, 0.5776], ["O", 0.7242, 0.8618, 0.7414], ["Y", 0.2759, 0.6488, 0.6063], ["Ti", 0.8906, 0.3745, 0.9167], ["Ti", 0.4598, 0.4358, 0.5414], ["O", 0.4402, 0.5106, 0.822], ["O", 0.2487, 0.6321, 0.7495], ["O", 0.1254, 0.1196, 0.9864], ["Ti", 0.9773, 0.9643, 0.6474], ["O", 0.7131, 0.0072, 0.8558], ["Ti", 0.6085, 0.4496, 0.7596], ["O", 0.8013, 0.4631, 0.9554], ["O", 0.6387, 0.1021, 0.7864], ["O", 0.3815, 0.3797, 0.4566], ["O", 0.0306, 0.0399, 0.483], ["O", 0.5276, 0.0139, 0.71], ["O", 0.7602, 0.4589, 0.7387], ["Ti", 0.4892, 0.1486, 0.5944], ["O", 0.9945, 0.351, 0.6295], ["O", 0.5612, 0.695, 0.8663], ["Ti", 0.7333, 0.4489, 0.5941], ["O", 0.5335, 0.5216, 0.4916], ["O", 0.0325, 0.4608, 0.9049], ["O", 0.7731, 0.2935, 0.4793], ["O", 0.2121, 0.2362, 0.4814], ["Ti", 0.3653, 0.6497, 0.7067], ["O", 0.5613, 0.1815, 0.8639], ["Ti", 0.5115, 0.7191, 0.8145], ["O", 0.2849, 0.3163, 0.783], ["Ti", 0.971, 0.8198, 0.8443], ["O", 0.6307, 0.6195, 0.9832], ["O", 0.4913, 0.7459, 0.5352], ["O", 0.3824, 0.5383, 0.6547], ["Y", 0.3402, 0.9437, 0.6799], ["O", 0.11, 0.576, 0.6327], ["O", 0.1468, 0.9646, 0.6426], ["Ti", 0.9366, 0.3962, 0.7626], ["O", 0.2793, 0.7896, 0.4855], ["O", 0.84, 0.5583, 0.6198], ["O", 0.6357, 0.3586, 0.811], ["O", 0.3478, 0.7625, 0.8179], ["O", 0.6988, 0.3607, 0.6467], ["O", 0.0088, 0.447, 0.714], ["Ti", 0.8668, 0.3807, 0.5149], ["O", 0.3113, 0.1113, 0.7253], ["Ti", 0.905, 0.1146, 0.7378], ["Ti", 0.6183, 0.9069, 0.6041], ["O", 0.4653, 0.9554, 0.4793], ["O", 0.2812, 0.9551, 0.9594], ["O", 0.8734, 0.8767, 0.4547], ["O", 0.6312, 0.1032, 0.6242], ["O", 0.127, 0.629, 0.4531], ["O", 0.044, 0.2165, 0.7396], ["O", 0.4769, 0.2696, 0.6435], ["O", 0.6928, 0.7571, 0.5833], ["O", 0.5756, 0.5131, 0.5771], ["Ti", 0.8226, 0.0536, 0.8964], ["O", 0.4106, 0.075, 0.8007], ["O", 0.4762, 0.5025, 0.7251], ["O", 0.5442, 0.2772, 0.7237], ["O", 0.8093, 0.3096, 0.5723], ["O", 0.4282, 0.9523, 0.8828], ["O", 0.6787, 0.688, 0.6849], ["Ti", 0.6149, 0.8382, 0.6949], ["O", 0.2321, 0.7467, 0.9035], ["O", 0.5717, 0.8784, 0.8083], ["O", 0.0345, 0.6982, 0.9614], ["O", 0.9539, 0.2567, 0.9538], ["O", 0.7735, 0.5145, 0.5371], ["O", 0.4778, 0.2702, 0.5539], ["Ti", 0.6494, 0.2214, 0.6703], ["Ti", 0.9865, 0.5097, 0.6577], ["Ti", 0.4788, 0.2727, 0.9044], ["O", 0.7083, 0.7243, 0.4859], ["Ti", 0.7237, 0.2163, 0.8224], ["O", 0.9585, 0.9856, 0.7049], ["Ti", 0.5168, 0.0239, 0.8409], ["Ti", 0.8147, 0.7244, 0.6413]]}, "definitions": "The barrier for holes is the channel's valence edge less the insulator's, and that for electrons is the insulator's conduction edge less the channel's. By our own rule, the glass's valence edge passes over one filled level for every 20 anions, which in oxides usually puts it 0.2 to 0.7 eV under the highest, and with nitrogen can put it further. Its conduction edge passes over up to as many empty levels that are spread over fewer than ten atoms.", "run_times": ["r²SCAN and HSE06 on the channel's crystal in our DFT code (8 atoms): 26 s on 16 vCPUs (Intel Xeon).", "melt, quench and vibrations of the glass with PET-MAD, 6 runs (106 atoms): 1,101 to 1,842 s each on 4 vCPUs (AMD EPYC, Intel Xeon).", "r²SCAN relaxation of the glass in our DFT code, 6 runs (106 atoms): 194 to 820 s each on 16 vCPUs (Intel Xeon).", "levels of the glass in our DFT code, once with HSE06 and twice with dielectric-dependent PBE0, 6 runs (106 atoms): 251 to 844 s each on 16 vCPUs (AMD EPYC, Intel Xeon).", "melt and quench of the insulator on the channel with PET-MAD, 10 runs (219 atoms): 525 to 1,972 s each on 16 vCPUs (AMD EPYC, Intel Xeon).", "r²SCAN relaxation of the stack in our DFT code, 10 runs (219 atoms): 148 to 426 s each on 16 vCPUs (AMD EPYC, Intel Xeon)."]}